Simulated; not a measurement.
{"formula": "Ni2TiSn", "space_group": "P6_3/mmc", "property": "Mössbauer parameters", "of": {"nucleus": "119Sn"}, "method": {"name": "r²SCAN", "program": "dft", "known_error": "In our tests its isomer shifts missed 27 measured ones by 0.12 mm/s on average, and its splittings were typically a quarter off, and too large for tin(II)."}, "notes": ["The parameters are for atoms at rest. Velocities are for the γ ray of 23.87 keV. The splitting has the sign of eQVzz, for the excited level's tabulated quadrupole moment Q of −132 mb (Stone, IAEA, INDC(NDS)-0833, 2021).", "The isomer shift is against CaSnO₃ or SnO₂, from the density at the nucleus by a straight line that is fitted to the measured shifts of 27 sites. How well it ranks similar crystals hasn't been tested.", "Spin–orbit coupling is left out, which can move the gradients at and beside Sn. In our tests it moved some heavy elements' by next to nothing, and Bi's in Bi₂Se₃ by over half."], "caution": "The crystal's structure or ground state is in some doubt; see the notes after the results.", "structure": {"cell": {"a": 4.185, "c": 7.67}, "sites": [["Ni", "4f", "1/3", "2/3", 0.5894], ["Ti", "2c", "1/3", "2/3", 0.25], ["Sn", "2a", 0, 0, 0]], "relaxed_in": "r²SCAN", "starting_structure": "a calculated one from the Alexandria database"}, "values": {"sites": {"Sn": {"isomer_shift_mm_per_s": 1.45, "quadrupole_splitting_mm_per_s": -1.82, "Vzz_1e21_V_per_m2": 22.0, "asymmetry": 0, "Vzz_axis": "along c"}}}, "ground_state": {"method": "r²SCAN", "program": "dft", "energy_above_hull_meV_per_atom": 96, "magnetic_order": "none"}, "notes_on_the_results": {"notes": ["By Löwdin's projections, Sn's valence shell holds 1.41 s and 3.29 p electrons, of which the p orbital along the axis of Vzz holds 0.98 electrons, and the two across it 1.15 each on average. These counts move charge from anions to cations, so they compare only between sites with like neighbours, and to about 0.03 electron. In our tests an imbalance of under 0.2 electron followed the gradient poorly. In a few test crystals an s electron was worth about +3.6 mm/s of shift, and a p electron −0.4.", "The remaining notes are on the crystal's structure and ground state.", "Another structure of this formula, a measured one (COD 1538588) in space group Fm-3m, lies 40 meV per atom below the crystal."]}, "run_times": {"this_property": ["r²SCAN single point with electric field gradients (8 atoms, 4,400 k-points): 24 s on 16 vCPUs (Intel Xeon).", "r²SCAN single point with electric field gradients (8 atoms, 2,025 k-points): 51 s on 4 vCPUs (Intel Xeon).", "r²SCAN single point (8 atoms, 1,008 k-points): 48 s on 4 vCPUs (Intel Xeon).", "Together these used 13 vCPU-minutes."]}}